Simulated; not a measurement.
{"material": "amorphous SiO₂/largely crystalline HfO₂ with an oxide layer of 75% B and 25% Zr", "family": "dipole layers between amorphous silica and largely crystalline hafnia", "design": {"dopant": "B", "codopant": "Zr", "share": 25}, "added_cations_1e14_per_cm2": {"B": 5.44, "Zr": 1.81}, "method": "Learned potentials made this structure. NEP89 quenched the two films, and PET-MAD relaxed them, and then, with every mass set to 25 u, melted the middle of the stack at 5000 K, held it at 3200 K for 4.5 ps, cooled it to 1400 K in 9 ps and then to 100 K, and relaxed it. r²SCAN at 500 eV (PAW, Γ point, dipole correction) then relaxed it for up to 12 steps, towards 0.12 eV/Å. Atoms tagged 0 stayed where the potentials put them, and those tagged 2 moved as one body. The undoped stacks' and crystalline oxides' values were calculated beforehand in the DFT code, with the same PAW files. A threshold shift is the vacuum step of a blank, which is the same stack with a layer of HfO₂, less this stack's.", "check_against_measurements": "This method missed its check: for six elements, differences between mean shifts were 0.32 V off, where 0.25 was allowed and predicting no change gives 0.44. That supports a large change's direction, and not its size. The other quantities are unchecked. No measured shift was compared for B. No measured shift was compared for Zr.", "limits": "There is no silicon channel, gate metal or fixed charge, and the layer was put at the interface by hand. The potentials have no explicit long-range electrostatics. PET-MAD's energies favour large dipoles more than r²SCAN's do, so it probably exaggerates differences between layers. The slab's free faces can set its gap. The melt's height is fixed by an assumed volume for each oxide, which the added thickness mostly repeats.", "note": "This is one small glass. Its step scatters from glass to glass by 0.6 to 1.2 V, depending on the layer, so only the mean of many is a prediction. A state's shares are as the DFT code divides it among the atoms, and another division would give other shares.", "zero_of_the_shifts": "The blank only adds HfO₂ to HfO₂, which should shift nothing, yet its vacuum step lies 0.26 ± 0.05 V from that of the stack with no layer, for an unknown cause. So the zero of these shifts is unsure by about that much, and those from the blank were mostly more negative than the measured ones. This layer's mean shift is negative from the blank and positive from the stack with no layer, so the calculation doesn't show which way it moves a threshold.", "threshold_shift_of_all_cells_V": {"mean": -0.006, "standard_error": 0.083, "cells": 126, "mean_from_the_stack_with_no_layer": 0.252}, "r2SCAN": {"vacuum_step_hafnia_less_silica_eV": -0.037, "slab_gap_eV": 3.611, "highest_filled_state_shares": {"Si": 0.0, "O": 0.96, "Hf": 0.04, "B": 0.0, "Zr": 0.0}, "lowest_empty_state_shares": {"Si": 0.01, "O": 0.38, "Hf": 0.16, "B": 0.04, "Zr": 0.41}, "threshold_shift_V": -2.045, "largest_force_left_eV_per_angstrom": 0.12, "dopants": {"B": {"effective_coordination_number": 3.14, "oxygen_bond_angstrom": 1.392, "share_of_its_oxygens_on_Si": 0.28, "share_of_its_oxygens_on_Hf": 0.61}, "Zr": {"effective_coordination_number": 4.9, "oxygen_bond_angstrom": 2.045, "share_of_its_oxygens_on_Si": 0.09, "share_of_its_oxygens_on_Hf": 0.73}}, "Si_O_Si_bridges": 44, "oxygens_on_one_Si": 8, "O_O_bonds": 0}, "structure_from_the_learned_potentials": {"cell_angstrom": [10.5, 10.5, 29.0], "elements": "Si Si Si O O Si O Si O O O O O Si O Si O Si O O O Si O O Si O O O O O Si Si Si O Si Si O Si O O O O Si O Si O O O O O Si Si O O O Si Si O O O Si O O Si O O O O O O O O Hf O O O Hf O O O O O O O O O O O Hf Hf O O O O Hf O Hf Hf Hf Hf Hf O O O O Hf O Hf O Hf Hf O O O O Hf O O Hf O Hf Hf Hf O O Hf Hf O Hf Hf O O O O Hf O O O O O O O O O O O B O O B O O B Zr O Zr B O O O O B O B O", "tags": "100000100111101010100010000011111100110000011010001111111110111101101000122212212212222111111221112121211212122211211122211221112212212111221221111111111111111111111", "positions_angstrom": [[5.223, 5.085, 11.558], [4.351, 6.326, 8.891], [2.448, 8.462, 8.042], [2.838, 4.144, 6.202], [7.627, 9.33, 5.345], [5.653, 1.527, 7.792], [5.076, 0.847, 9.125], [7.677, 0.293, 6.039], [6.146, 0.677, 6.472], [2.8, 3.049, 14.184], [7.945, 7.258, 13.526], [4.313, 5.974, 10.52], [7.603, 2.794, 15.753], [7.079, 5.138, 6.145], [8.494, 10.009, 11.798], [1.261, 4.443, 6.452], [0.843, 3.236, 10.383], [0.442, 7.311, 6.393], [3.83, 10.174, 11.041], [1.574, 8.473, 6.659], [0.241, 3.421, 5.651], [9.214, 2.897, 5.968], [6.904, 5.748, 15.196], [8.537, 1.519, 5.308], [8.112, 7.9, 5.975], [5.745, 7.101, 8.733], [7.882, 7.853, 7.596], [10.353, 6.924, 7.844], [9.121, 4.232, 9.777], [0.477, 0.498, 11.065], [0.152, 7.486, 9.375], [9.584, 10.252, 10.623], [6.461, 6.735, 13.974], [0.418, 6.029, 10.11], [7.291, 6.694, 8.585], [4.309, 4.074, 6.881], [3.202, 6.955, 15.048], [9.353, 6.437, 13.346], [3.362, 9.729, 8.39], [4.557, 2.524, 7.193], [8.149, 4.062, 5.583], [8.451, 0.153, 7.457], [8.473, 1.536, 8.325], [9.75, 8.733, 9.991], [3.642, 0.284, 9.555], [7.405, 5.312, 7.737], [1.555, 8.287, 9.363], [3.285, 7.091, 7.957], [7.002, 2.208, 8.395], [9.685, 7.836, 5.54], [4.054, 8.293, 14.772], [8.227, 5.166, 10.749], [8.054, 6.603, 9.987], [4.407, 3.766, 12.064], [9.12, 5.483, 12.077], [1.448, 1.77, 10.712], [4.583, 10.237, 12.46], [8.972, 0.972, 9.735], [4.581, 1.285, 13.149], [4.376, 4.826, 8.315], [3.56, 2.622, 12.863], [5.592, 6.024, 12.832], [2.416, 1.958, 11.967], [0.238, 4.476, 9.527], [0.984, 4.418, 8.072], [2.422, 1.337, 9.486], [3.798, 9.221, 13.445], [9.368, 2.627, 7.565], [5.624, 7.924, 14.628], [7.318, 6.586, 5.41], [1.026, 5.926, 5.815], [5.529, 4.662, 5.955], [0.616, 7.802, 18.133], [3.754, 6.34, 21.869], [6.242, 1.094, 23.628], [3.755, 9.84, 21.871], [6.894, 2.628, 19.717], [6.284, 6.341, 21.671], [1.037, 6.336, 21.692], [9.445, 4.573, 16.704], [6.241, 4.592, 23.626], [3.442, 1.086, 23.689], [5.181, 1.293, 19.974], [8.682, 8.088, 23.692], [0.996, 4.587, 23.649], [6.242, 8.097, 23.621], [9.011, 2.833, 21.877], [1.232, 4.807, 15.798], [9.141, 10.075, 19.051], [5.993, 9.805, 19.552], [5.178, 7.96, 19.932], [4.895, 4.592, 20.019], [8.603, 2.822, 18.472], [6.284, 9.847, 21.667], [2.293, 6.337, 23.272], [7.277, 5.702, 17.728], [9.023, 4.814, 18.74], [2.934, 5.675, 16.611], [10.129, 1.085, 22.172], [1.79, 2.673, 15.818], [7.534, 9.838, 23.256], [3.219, 1.013, 16.545], [1.038, 9.838, 21.691], [2.623, 1.991, 19.504], [0.0, 4.462, 19.988], [2.293, 2.836, 23.272], [7.598, 0.731, 19.732], [10.126, 4.585, 22.174], [7.566, 8.841, 18.939], [7.534, 6.338, 23.259], [2.293, 9.838, 23.272], [9.011, 9.836, 21.875], [0.039, 7.394, 16.008], [3.198, 3.589, 17.052], [6.286, 2.836, 21.669], [9.339, 2.236, 16.616], [5.891, 2.958, 17.979], [4.757, 10.437, 17.89], [7.534, 2.834, 23.258], [3.442, 8.087, 23.688], [4.873, 4.59, 22.152], [6.063, 4.312, 16.438], [5.949, 6.055, 19.442], [1.038, 2.832, 21.69], [3.757, 2.839, 21.873], [8.537, 6.653, 16.316], [0.812, 2.615, 19.601], [3.806, 9.217, 16.077], [4.872, 8.091, 22.15], [4.874, 1.09, 22.152], [0.496, 9.686, 17.375], [0.997, 8.089, 23.649], [8.68, 4.584, 23.69], [8.005, 8.574, 16.202], [10.127, 8.088, 22.174], [7.444, 1.364, 12.854], [10.238, 1.035, 20.008], [0.619, 2.686, 17.615], [0.998, 1.089, 23.649], [8.684, 1.084, 23.69], [7.504, 4.658, 19.999], [9.012, 6.337, 21.88], [3.44, 4.589, 23.687], [10.301, 8.565, 19.777], [0.435, 0.957, 15.784], [6.781, 0.042, 15.517], [0.334, 8.059, 14.837], [6.172, 9.917, 12.301], [2.22, 6.722, 18.059], [0.606, 10.142, 16.065], [0.835, 9.323, 14.967], [6.707, 4.623, 10.988], [3.93, 10.344, 16.787], [4.05, 2.021, 18.259], [10.34, 3.176, 15.041], [6.429, 1.739, 14.515], [10.328, 4.538, 15.504], [9.532, 5.491, 14.649], [8.571, 0.256, 17.062], [5.272, 3.318, 14.943], [0.024, 7.564, 13.568], [7.757, 9.914, 16.243], [9.49, 6.712, 18.149], [7.382, 0.121, 12.296], [4.83, 5.669, 17.33]]}, "structure_after_r2SCAN": {"cell_angstrom": [10.5, 10.5, 29.0], "elements": "Si Si Si O O Si O Si O O O O O Si O Si O Si O O O Si O O Si O O O O O Si Si Si O Si Si O Si O O O O Si O Si O O O O O Si Si O O O Si Si O O O Si O O Si O O O O O O O O Hf O O O Hf O O O O O O O O O O O Hf Hf O O O O Hf O Hf Hf Hf Hf Hf O O O O Hf O Hf O Hf Hf O O O O Hf O O Hf O Hf Hf Hf O O Hf Hf O Hf Hf O O O O Hf O O O O O O O O O O O B O O B O O B Zr O Zr B O O O O B O B O", "tags": "100000100111101010100010000011111100110000011010001111111110111101101000122212212212222111111221112121211212122211211122211221112212212111221221111111111111111111111", "positions_angstrom": [[5.185, 5.149, 11.606], [4.351, 6.326, 8.891], [2.448, 8.462, 8.042], [2.838, 4.144, 6.202], [7.627, 9.33, 5.345], [5.653, 1.527, 7.792], [5.064, 0.854, 9.118], [7.677, 0.293, 6.039], [6.146, 0.677, 6.472], [2.691, 3.085, 14.2], [7.831, 7.336, 13.529], [4.29, 5.992, 10.516], [7.499, 2.942, 15.811], [7.079, 5.138, 6.145], [8.455, 10.071, 11.806], [1.261, 4.443, 6.452], [0.812, 3.236, 10.36], [0.442, 7.311, 6.393], [3.813, 10.224, 11.047], [1.574, 8.473, 6.659], [0.241, 3.421, 5.651], [9.214, 2.897, 5.968], [6.766, 5.855, 15.24], [8.537, 1.519, 5.308], [8.112, 7.9, 5.975], [5.745, 7.101, 8.733], [7.882, 7.853, 7.596], [10.353, 6.924, 7.844], [9.099, 4.269, 9.818], [0.469, 0.516, 11.093], [0.142, 7.5, 9.383], [9.573, 10.275, 10.653], [6.355, 6.835, 14.009], [0.418, 6.04, 10.105], [7.291, 6.694, 8.585], [4.309, 4.074, 6.881], [3.099, 7.095, 15.11], [9.258, 6.543, 13.398], [3.362, 9.729, 8.39], [4.557, 2.524, 7.193], [8.149, 4.062, 5.583], [8.451, 0.153, 7.457], [8.473, 1.536, 8.325], [9.752, 8.75, 10.021], [3.626, 0.297, 9.552], [7.405, 5.312, 7.737], [1.547, 8.292, 9.355], [3.285, 7.091, 7.957], [7.002, 2.208, 8.395], [9.685, 7.836, 5.54], [3.961, 8.415, 14.798], [8.22, 5.223, 10.796], [8.058, 6.631, 9.981], [4.381, 3.833, 12.126], [9.104, 5.59, 12.109], [1.434, 1.785, 10.716], [4.546, 10.309, 12.48], [8.986, 0.983, 9.727], [4.536, 1.354, 13.167], [4.376, 4.826, 8.315], [3.511, 2.687, 12.906], [5.483, 6.129, 12.861], [2.416, 2.031, 11.943], [0.217, 4.49, 9.527], [0.984, 4.418, 8.072], [2.395, 1.336, 9.479], [3.722, 9.308, 13.442], [9.368, 2.627, 7.565], [5.53, 8.04, 14.65], [7.318, 6.586, 5.41], [1.026, 5.926, 5.815], [5.529, 4.662, 5.955], [0.461, 7.926, 18.208], [3.559, 6.458, 21.924], [6.046, 1.212, 23.683], [3.559, 9.958, 21.926], [6.738, 2.749, 19.786], [6.088, 6.459, 21.726], [0.841, 6.454, 21.748], [9.338, 4.726, 16.77], [6.045, 4.71, 23.681], [3.246, 1.204, 23.744], [5.009, 1.428, 20.022], [8.486, 8.206, 23.747], [0.8, 4.705, 23.704], [6.046, 8.215, 23.676], [8.815, 2.951, 21.932], [1.118, 4.944, 15.825], [8.962, 10.202, 19.124], [5.813, 9.921, 19.613], [5.002, 8.086, 19.984], [4.704, 4.714, 20.057], [8.464, 2.952, 18.539], [6.088, 9.965, 21.722], [2.098, 6.455, 23.327], [7.128, 5.813, 17.762], [8.852, 4.948, 18.804], [2.795, 5.814, 16.673], [9.933, 1.203, 22.227], [1.666, 2.798, 15.864], [7.339, 9.956, 23.311], [3.079, 1.154, 16.582], [0.842, 9.956, 21.746], [2.456, 2.139, 19.55], [-0.185, 4.587, 20.05], [2.097, 2.954, 23.327], [7.424, 0.851, 19.81], [9.93, 4.703, 22.229], [7.377, 8.978, 18.949], [7.338, 6.456, 23.314], [2.097, 9.956, 23.328], [8.815, 9.954, 21.93], [-0.093, 7.52, 16.078], [3.09, 3.724, 17.077], [6.09, 2.954, 21.724], [9.224, 2.368, 16.692], [5.743, 3.074, 18.032], [4.573, 10.558, 17.955], [7.338, 2.952, 23.313], [3.246, 8.205, 23.743], [4.677, 4.708, 22.208], [5.903, 4.422, 16.494], [5.765, 6.172, 19.496], [0.843, 2.95, 21.745], [3.561, 2.957, 21.928], [8.395, 6.775, 16.383], [0.642, 2.746, 19.666], [3.721, 9.388, 16.062], [4.676, 8.209, 22.205], [4.678, 1.208, 22.207], [0.351, 9.8, 17.434], [0.802, 8.207, 23.704], [8.484, 4.702, 23.745], [7.896, 8.712, 16.215], [9.931, 8.206, 22.229], [7.396, 1.422, 12.893], [10.066, 1.166, 20.049], [0.496, 2.849, 17.672], [0.802, 1.207, 23.704], [8.488, 1.202, 23.746], [7.319, 4.782, 20.046], [8.816, 6.455, 21.935], [3.245, 4.707, 23.742], [10.116, 8.688, 19.833], [0.315, 1.085, 15.857], [6.649, 0.181, 15.574], [0.206, 8.185, 14.91], [6.132, 9.982, 12.317], [2.068, 6.846, 18.117], [0.469, 10.266, 16.131], [0.7, 9.453, 15.029], [6.693, 4.704, 11.07], [3.792, 10.489, 16.818], [3.896, 2.146, 18.326], [10.216, 3.303, 15.109], [6.383, 1.872, 14.554], [10.209, 4.667, 15.565], [9.4, 5.602, 14.7], [8.43, 0.391, 17.124], [5.168, 3.404, 14.971], [-0.09, 7.68, 13.639], [7.634, 10.047, 16.296], [9.327, 6.849, 18.217], [7.346, 0.185, 12.33], [4.687, 5.802, 17.375]]}, "run_times": ["melt and quench of 2 cells with the learned potential PET-MAD, 64 runs (165 atoms): 2,003 to 8,393 s each on 4 vCPUs (AMD EPYC, Intel Xeon).", "r²SCAN relaxation, 128 runs (165 atoms): 113 to 844 s each on 16 vCPUs (AMD EPYC, Intel Xeon).", "HSE06 single point, 4 runs (165 atoms): 447 to 680 s each on 16 vCPUs (AMD EPYC, Intel Xeon)."]}